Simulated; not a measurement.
{"formula": "Ba4ZnTiTa2O12", "space_group": "P4/mmm", "property": "band gap", "method": {"name": "HSE06, without phonons or spin–orbit coupling, but for the values that name the coupling", "program": "dft", "known_error": "In our tests on 25 oxides of early transition metals to which it gave 2 to 4 eV, HSE06 missed the measured gap, mostly an edge of absorption, by 0.4 eV on average, and was usually too wide."}, "notes": ["Whether the gap is direct is left open, since the calculated cell is nearly 2 copies of a smaller one, whose bands it folds together.", "The change that spin–orbit coupling makes to the gap is from HSE06 made self-consistent with it."], "structure": {"cell": {"a": 5.744, "c": 8.15}, "sites": [["Ba", "4i", 0, 0.5, 0.2412], ["Zn", "1a", 0, 0, 0], ["Ti", "1d", 0.5, 0.5, 0.5], ["Ta", "1b", 0, 0, 0.5], ["Ta", "1c", 0.5, 0.5, 0], ["O", "2g", 0, 0, 0.2627], ["O", "2h", 0.5, 0.5, 0.2555], ["O", "4j", 0.2591, 0.2591, 0], ["O", "4k", 0.2522, 0.2522, 0.5]], "relaxed_in": "r²SCAN", "starting_structure": "a calculated one from the Materials Project"}, "values": {"band_gap_eV": 2.84, "gap_type": null, "least_direct_gap_eV": null, "band_gap_with_spin_orbit_eV": 2.82}, "ground_state": {"method": "r²SCAN", "program": "dft", "energy_above_hull_meV_per_atom": 18, "band_gap_eV": 1.66, "band_gap_with_spin_orbit_eV": 1.65, "magnetic_order": "none"}, "notes_on_the_results": {"notes": ["The remaining notes are on the crystal's structure and ground state.", "Another structure of this formula, one from the Materials Project in space group I4_1/amd, lies 10 meV per atom below the crystal."]}, "run_times": {"this_property": ["HSE06 single point (20 atoms, 32 k-points): 15 s on 16 vCPUs (AMD EPYC).", "HSE06 single point with band energies (20 atoms, 18 k-points, bands at 2 k-points): 13 s on 16 vCPUs (AMD EPYC).", "HSE06+SOC single point with band energies (20 atoms, 18 k-points, bands at 2 k-points): 64 s on 32 vCPUs (AMD EPYC).", "Together these used 42 vCPU-minutes."]}}